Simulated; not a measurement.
{"material": "amorphous SiO₂/largely crystalline HfO₂ with an oxide layer of Sc, at 3.6×10¹⁴ cations/cm²", "family": "thinner and thicker dipole layers between amorphous silica and largely crystalline hafnia", "design": {"dopant": "Sc", "codopant": null, "share": 50, "cations": 4}, "added_cations_1e14_per_cm2": {"Sc": 3.63}, "method": "Learned potentials made this structure. NEP89 quenched the two films, and PET-MAD relaxed them, and then, with every mass set to 25 u, melted the middle of the stack at 5000 K, held it at 3200 K for 4.5 ps, cooled it to 1400 K in 9 ps and then to 100 K, and relaxed it. r²SCAN at 500 eV (PAW, Γ point, dipole correction) then relaxed it for up to 12 steps, towards 0.12 eV/Å. Atoms tagged 0 stayed where the potentials put them, and those tagged 2 moved as one body. The undoped stacks' and crystalline oxides' values were calculated beforehand in the DFT code, with the same PAW files. A threshold shift is the vacuum step of a blank, which is the same stack with a layer of HfO₂, less this stack's. The blank's layer has as many cations as this one. What HSE06 adds to the blank is taken from a blank with eight. No cell was tested for whether bonds still join the silica to the hafnia.", "check_against_measurements": "At this dose the method failed its check. With La, Al and Y, mean shifts from the blank were 0.165 V off, where predicting no shift gives 0.166, though the three came out in the measured order. From the stack with no layer, which wasn't the check's zero, they were 0.05 V off. The measured values were interpolated or scaled from other doses, and the other elements and quantities are unchecked at this one. Measured with Sc alone, in other stacks: −0.05 V for a whole film of its oxide, with fixed charge taken out (Adachi et al., ECS Transactions 11(4), 157, 2007).", "limits": "There is no silicon channel, gate metal or fixed charge, and the layer was put at the interface by hand. The potentials have no explicit long-range electrostatics. PET-MAD's energies favour large dipoles more than r²SCAN's do, so it probably exaggerates differences between layers. The slab's free faces can set its gap. The melt's height is fixed by an assumed volume for each oxide, which the added thickness mostly repeats.", "note": "This is one small glass. Its step scatters from glass to glass by 0.6 to 1.2 V, depending on the layer, so only the mean of many is a prediction. A state's shares are as the DFT code divides it among the atoms, and another division would give other shares.", "zero_of_the_shifts": "The blank only adds HfO₂ to HfO₂, which should shift nothing, yet its vacuum step lies 0.21 ± 0.05 V from that of the stack with no layer, for an unknown cause. So the zero of these shifts is unsure by about that much, and those from the blank were mostly more negative than the measured ones. This layer's mean shift is negative from the blank and positive from the stack with no layer, so the calculation doesn't show which way it moves a threshold.", "threshold_shift_of_all_cells_V": {"mean": -0.007, "standard_error": 0.067, "cells": 128, "mean_from_the_stack_with_no_layer": 0.206}, "r2SCAN": {"vacuum_step_hafnia_less_silica_eV": -1.575, "slab_gap_eV": 4.465, "highest_filled_state_shares": {"Si": 0.02, "O": 0.95, "Hf": 0.02, "Sc": 0.01}, "lowest_empty_state_shares": {"Si": 0.0, "O": 0.39, "Hf": 0.61, "Sc": 0.0}, "threshold_shift_V": 0.218, "largest_force_left_eV_per_angstrom": 0.099, "dopants": {"Sc": {"effective_coordination_number": 4.61, "oxygen_bond_angstrom": 2.047, "share_of_its_oxygens_on_Si": 0.53, "share_of_its_oxygens_on_Hf": 0.4}}, "Si_O_Si_bridges": 44, "oxygens_on_one_Si": 8, "O_O_bonds": 0}, "structure_from_the_learned_potentials": {"cell_angstrom": [10.5, 10.5, 27.0], "elements": "Si Si O O O O Si Si O Si Si Si O O Si O O O O O Si Si Si O Si Si O O Si Si O Si O O O O O Si Si O O O O O O O O O O O Si O Si O O O Si O O O Si O O O O O O O O Si Si O O O O O O O O Hf Hf O Hf Hf O O Hf O O Hf Hf O O O Hf O O O O O O O Hf O O Hf Hf Hf Hf O O Hf Hf O O O Hf Hf O O O O O O Hf O O Hf Hf O O O O Hf O O Hf O O O Hf O Hf O Sc O Sc Sc O O O O Sc O", "tags": "0101000101110111110101010110000011101111000110111011010110100001100110101222221122222221122112121212111111122221122122211121221212122111112211111111111111", "positions_angstrom": [[0.085, 1.847, 6.119], [0.995, 8.104, 9.146], [5.733, 1.923, 8.782], [2.01, 3.3, 11.727], [9.48, 2.924, 5.488], [9.494, 8.159, 6.059], [8.336, 3.964, 6.115], [0.604, 8.912, 12.157], [6.788, 7.422, 5.829], [3.499, 3.004, 11.266], [6.896, 1.699, 9.864], [3.972, 0.266, 12.42], [6.843, 3.628, 5.54], [3.009, 6.88, 11.128], [4.12, 8.015, 11.062], [4.287, 4.208, 12.179], [5.235, 7.615, 12.167], [9.827, 7.913, 12.542], [8.656, 5.58, 6.01], [7.336, 7.152, 13.362], [0.212, 9.227, 6.41], [9.634, 4.579, 10.927], [4.4, 2.756, 8.386], [9.028, 3.75, 12.239], [8.275, 7.118, 6.491], [8.708, 6.982, 9.582], [1.023, 8.852, 10.582], [4.267, 8.167, 5.048], [3.259, 9.254, 5.798], [3.869, 7.798, 8.166], [1.657, 8.867, 5.687], [5.261, 3.991, 5.801], [7.57, 1.657, 13.002], [8.492, 5.506, 10.241], [1.724, 8.336, 13.175], [4.216, 2.88, 5.176], [3.657, 9.525, 11.43], [6.89, 0.295, 12.426], [5.725, 7.334, 13.671], [3.701, 3.39, 9.692], [1.594, 2.156, 5.57], [10.28, 0.24, 5.923], [2.362, 7.375, 8.594], [4.718, 8.019, 9.532], [0.194, 10.394, 12.603], [8.092, 7.309, 8.111], [8.354, 1.572, 9.174], [4.149, 1.569, 11.445], [6.921, 3.013, 10.845], [3.715, 9.208, 7.368], [7.529, 3.122, 12.343], [8.04, 7.947, 10.713], [5.203, 6.975, 5.727], [5.018, 5.84, 14.223], [8.313, 3.641, 7.695], [7.848, 9.583, 12.802], [8.231, 8.088, 12.343], [0.012, 2.103, 7.72], [10.318, 7.001, 9.32], [4.516, 6.73, 7.166], [3.172, 1.799, 5.847], [5.078, 5.465, 5.101], [3.427, 1.845, 7.458], [0.294, 5.32, 11.739], [10.056, 3.534, 9.782], [3.462, 0.288, 5.29], [4.916, 3.97, 7.413], [2.897, 0.589, 13.537], [6.721, 0.401, 10.806], [9.313, 2.744, 8.589], [5.136, 4.256, 13.599], [0.502, 9.185, 8.028], [2.929, 4.018, 16.335], [4.384, 4.101, 20.14], [1.907, 2.345, 21.897], [4.716, 5.85, 21.951], [9.966, 2.343, 21.952], [1.907, 5.848, 21.898], [5.443, 0.08, 13.081], [9.466, 5.854, 16.518], [3.273, 9.347, 20.424], [7.156, 9.349, 21.896], [5.861, 7.596, 21.526], [0.61, 4.093, 21.527], [4.384, 0.598, 20.14], [1.856, 7.598, 19.939], [0.609, 7.594, 21.526], [5.24, 7.171, 17.1], [0.484, 9.377, 18.152], [0.612, 0.594, 21.527], [8.524, 9.346, 20.424], [2.753, 7.455, 16.03], [5.434, 4.466, 16.843], [9.636, 0.595, 20.139], [4.341, 2.366, 16.502], [7.106, 7.594, 19.939], [6.698, 4.163, 13.225], [1.907, 9.346, 21.897], [0.232, 7.74, 16.241], [7.158, 5.849, 21.899], [4.693, 3.119, 14.614], [3.054, 9.257, 18.142], [7.039, 3.946, 17.85], [1.928, 5.353, 13.925], [5.768, 2.3, 17.989], [1.638, 7.616, 17.815], [1.589, 4.076, 17.803], [3.272, 5.85, 20.425], [5.859, 0.596, 21.527], [4.715, 9.347, 21.951], [7.154, 2.346, 21.896], [4.459, 9.4, 16.403], [9.553, 9.382, 16.722], [9.967, 5.844, 21.949], [1.856, 4.097, 19.941], [5.796, 9.434, 17.93], [8.523, 2.344, 20.425], [8.523, 5.845, 20.424], [4.713, 2.35, 21.952], [8.274, 9.402, 18.322], [3.016, 2.33, 18.27], [9.884, 5.953, 14.569], [9.634, 4.093, 20.14], [8.309, 2.317, 18.263], [3.273, 2.349, 20.424], [7.106, 0.596, 19.94], [8.297, 4.015, 16.273], [5.858, 4.098, 21.528], [9.633, 2.352, 16.346], [7.103, 4.098, 19.941], [7.983, 5.836, 18.215], [1.856, 0.599, 19.939], [9.634, 7.596, 20.137], [6.948, 7.714, 17.873], [8.254, 7.713, 16.369], [0.409, 5.911, 18.018], [6.928, 0.646, 17.736], [2.988, 5.866, 18.207], [4.385, 7.599, 20.138], [9.966, 9.344, 21.951], [1.74, 0.553, 17.774], [0.513, 2.239, 17.822], [4.014, 5.788, 16.354], [8.408, 0.597, 16.311], [0.147, 4.328, 13.81], [10.371, 2.41, 14.438], [1.198, 7.108, 14.537], [1.045, 0.799, 14.054], [5.567, 0.622, 16.148], [5.228, 8.394, 14.773], [3.123, 0.608, 16.311], [0.26, 4.193, 16.238], [2.284, 5.341, 11.974], [0.444, 0.296, 16.007]]}, "structure_after_r2SCAN": {"cell_angstrom": [10.5, 10.5, 27.0], "elements": "Si Si O O O O Si Si O Si Si Si O O Si O O O O O Si Si Si O Si Si O O Si Si O Si O O O O O Si Si O O O O O O O O O O O Si O Si O O O Si O O O Si O O O O O O O O Si Si O O O O O O O O Hf Hf O Hf Hf O O Hf O O Hf Hf O O O Hf O O O O O O O Hf O O Hf Hf Hf Hf O O Hf Hf O O O Hf Hf O O O O O O Hf O O Hf Hf O O O O Hf O O Hf O O O Hf O Hf O Sc O Sc Sc O O O O Sc O", "tags": "0101000101110111110101010110000011101111000110111011010110100001100110101222221122222221122112121212111111122221122122211121221212122111112211111111111111", "positions_angstrom": [[0.085, 1.847, 6.119], [1.005, 8.11, 9.128], [5.733, 1.923, 8.782], [2.1, 3.241, 11.809], [9.48, 2.924, 5.488], [9.494, 8.159, 6.059], [8.336, 3.964, 6.115], [0.563, 9.103, 12.054], [6.788, 7.422, 5.829], [3.556, 2.972, 11.24], [6.929, 1.676, 9.833], [4.113, 0.348, 12.37], [6.843, 3.628, 5.54], [2.995, 7.055, 11.299], [4.196, 8.069, 11.066], [4.402, 4.214, 12.035], [5.397, 7.595, 12.038], [9.93, 7.957, 12.512], [8.656, 5.58, 6.01], [7.466, 7.073, 13.271], [0.212, 9.227, 6.41], [9.722, 4.603, 10.893], [4.4, 2.756, 8.386], [9.179, 3.736, 12.2], [8.275, 7.118, 6.491], [8.743, 6.981, 9.558], [1.094, 8.865, 10.549], [4.267, 8.167, 5.048], [3.259, 9.254, 5.798], [3.869, 7.798, 8.166], [1.657, 8.867, 5.687], [5.261, 3.991, 5.801], [7.708, 1.646, 12.968], [8.54, 5.53, 10.276], [1.594, 8.863, 13.311], [4.216, 2.88, 5.176], [3.783, 9.58, 11.433], [6.996, 0.295, 12.409], [5.855, 7.269, 13.543], [3.652, 3.404, 9.665], [1.594, 2.156, 5.57], [10.28, 0.24, 5.923], [2.362, 7.375, 8.594], [4.721, 7.995, 9.523], [0.076, 10.599, 12.283], [8.092, 7.309, 8.111], [8.374, 1.537, 9.123], [4.33, 1.592, 11.335], [7.04, 2.992, 10.803], [3.715, 9.208, 7.368], [7.685, 3.1, 12.283], [8.136, 7.996, 10.674], [5.203, 6.975, 5.727], [5.134, 5.795, 14.069], [8.313, 3.641, 7.695], [7.898, 9.545, 12.808], [8.32, 8.079, 12.296], [0.012, 2.103, 7.72], [10.348, 6.993, 9.294], [4.516, 6.73, 7.166], [3.172, 1.799, 5.847], [5.078, 5.465, 5.101], [3.427, 1.845, 7.458], [0.445, 5.328, 11.611], [10.086, 3.55, 9.742], [3.462, 0.288, 5.29], [4.916, 3.97, 7.413], [3.002, 0.788, 13.402], [6.796, 0.382, 10.794], [9.313, 2.744, 8.589], [5.264, 4.225, 13.443], [0.502, 9.185, 8.028], [3.002, 3.895, 16.102], [4.472, 3.964, 19.91], [1.996, 2.209, 21.668], [4.805, 5.714, 21.722], [10.055, 2.207, 21.723], [1.996, 5.711, 21.669], [5.549, 0.137, 13.078], [9.569, 5.72, 16.267], [3.362, 9.211, 20.195], [7.245, 9.212, 21.667], [5.95, 7.46, 21.297], [0.698, 3.956, 21.298], [4.472, 0.462, 19.911], [1.945, 7.462, 19.71], [0.698, 7.458, 21.297], [5.315, 7.048, 16.89], [0.564, 9.234, 17.954], [0.701, 0.457, 21.298], [8.613, 9.21, 20.195], [2.844, 7.388, 15.819], [5.504, 4.374, 16.666], [9.725, 0.458, 19.91], [4.43, 2.235, 16.294], [7.195, 7.457, 19.71], [6.834, 4.158, 13.124], [1.996, 9.209, 21.668], [0.319, 7.614, 16.028], [7.246, 5.713, 21.67], [4.817, 3.076, 14.432], [3.139, 9.127, 17.955], [7.135, 3.828, 17.616], [2.13, 5.439, 13.756], [5.865, 2.188, 17.76], [1.723, 7.486, 17.595], [1.68, 3.947, 17.576], [3.361, 5.713, 20.196], [5.948, 0.46, 21.298], [4.804, 9.21, 21.722], [7.243, 2.209, 21.667], [4.527, 9.262, 16.248], [9.635, 9.248, 16.518], [10.056, 5.708, 21.72], [1.945, 3.96, 19.712], [5.898, 9.3, 17.732], [8.612, 2.207, 20.196], [8.612, 5.708, 20.195], [4.802, 2.214, 21.723], [8.361, 9.26, 18.097], [3.108, 2.208, 18.04], [10.06, 5.828, 14.338], [9.722, 3.956, 19.911], [8.396, 2.188, 18.041], [3.362, 2.212, 20.195], [7.195, 0.46, 19.711], [8.397, 3.876, 16.04], [5.947, 3.962, 21.299], [9.73, 2.204, 16.123], [7.192, 3.962, 19.712], [8.084, 5.705, 17.986], [1.945, 0.462, 19.71], [9.723, 7.459, 19.908], [7.037, 7.57, 17.643], [8.339, 7.577, 16.137], [0.493, 5.778, 17.78], [7.013, 0.521, 17.511], [3.069, 5.74, 17.976], [4.474, 7.462, 19.909], [10.055, 9.208, 21.722], [1.809, 0.42, 17.558], [0.604, 2.122, 17.602], [4.08, 5.673, 16.127], [8.489, 0.464, 16.092], [0.445, 4.173, 13.702], [10.534, 2.26, 14.269], [1.241, 7.158, 14.282], [1.137, 0.591, 13.864], [5.638, 0.499, 15.963], [5.347, 8.335, 14.616], [3.197, 0.462, 16.112], [0.367, 4.065, 15.992], [2.42, 5.324, 11.818], [0.514, 0.169, 15.842]]}, "run_times": ["melt and quench of 2 cells with the learned potential PET-MAD, 64 runs (154 atoms): 1,883 to 4,346 s each on 4 vCPUs (AMD EPYC, Intel Xeon).", "r²SCAN relaxation, 128 runs (154 atoms): 101 to 874 s each on 16 vCPUs (AMD EPYC, Intel Xeon).", "HSE06 single point, 4 runs (154 atoms): 328 to 434 s each on 16 vCPUs (AMD EPYC)."]}